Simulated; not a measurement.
{"formula": "Ba4PdIn", "space_group": "P2_1/m", "property": "Bader charges", "method": {"name": "r²SCAN, with Bader's analysis of the density", "program": "our DFT code", "known_error": "In our tests on over 100 crystals, our DFT code's and VASP's mean charges of an element differed by 0.01 e in the median, and by about 0.3 e at most, in perchlorates, where our DFT code's match a calculation with all the electrons."}, "notes": ["Sites are numbered by element in the order of the structure's list, and are given only where an element's atoms differ by 0.05 e or more.", "A Bader charge is not an oxidation state: in a salt it's usually smaller, and in an alloy it also counts how the atoms share the space.", "Our own script averages the atoms' charges, and gives any maximum of the density on a bond between two like atoms of a non-metal or metalloid to those atoms.", "Electrons between the atoms, as in an electride, count as an atom's unless the density has a maximum there."], "structure": {"cell": {"a": 6.251, "b": 8.633, "c": 9.377, "beta": 101}, "sites": [["Ba", "2e", 0.1209, 0.25, 0.0572], ["Ba", "2e", 0.7772, 0.25, 0.6254], ["Ba", "4f", 0.3439, 0.5191, 0.7521], ["Pd", "2e", 0.6093, 0.25, 0.9552], ["In", "2e", 0.2264, 0.25, 0.428]], "relaxed_in": "r²SCAN", "starting_structure": "a calculated one from the Alexandria database"}, "values": {"mean_charges_e": {"Ba": 0.94, "Pd": -1.74, "In": -2.02}, "charges_of_unlike_sites_e": {"Ba1": 0.88, "Ba2": 0.94, "Ba3": 0.97}, "mean_basin_volumes_Å3": {"Ba": 35.6, "Pd": 43.6, "In": 62.2}}, "ground_state": {"method": "r²SCAN", "program": "our DFT code", "energy_above_hull_meV_per_atom": 64, "magnetic_order": "none"}, "run_times": {"this_property": ["Our DFT code, r²SCAN single point with Bader charges (12 atoms, 180 k-points): 33 s on 16 vCPUs (Intel Xeon)."]}}